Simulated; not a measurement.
{"formula": "NaRh2O4", "space_group": "Pnma", "property": "orbital make-up of the electronic states", "method": {"name": "r²SCAN, with Löwdin's projections of the states", "program": "our DFT code", "known_error": "In our tests on 61 crystals, our DFT code and VASP agreed within 0.05 eV on a centre and 1 point on a share nine times in ten, but another choice of orbitals often changes a share by 10 to 60% of itself, and typically moves a centre by 0.1 eV, or by 0.3 for an early metal's d and 0.7 for a metal's p."}, "notes": ["Our DFT code projects the states on free atoms' orbitals, made orthogonal by Löwdin's method, and our own script averages over energy, so counts and shares are approximate.", "A shell's centre is the mean energy of the middle 80% of its filled states, over all its element's atoms, and its marks are the means around their 10% and 90% points. Its count includes its share of the bonds, so a formally empty shell has one too.", "What a shell has below the lowest energy that is counted, as in the 2s bands of N, O and F, is left out, so its count can be short.", "Energies are from the Fermi level, and states are counted down to −12 eV. A shell may have gaps between its marks, so its centre is a mean and needn't be a level. Weight in a distant band can pull a mark far out, and the centre too.", "Densities of states are of both spins, and are converged to about 5%, except beside narrow peaks and in dips. Those at the Fermi level are averaged over about 0.1 eV, so beside a steep edge they take in its tail.", "The rest of the states lies in shells that aren't named, such as most elements' outer s, or in no orbital, as between the atoms. Most metals' empty p shells aren't projected on, so their neighbours' counts and shares take in part of that weight.", "The remaining notes are on the crystal's structure and ground state.", "Without a U, r²SCAN can turn an insulating oxide or halide with moments into a metal.", "r²SCAN can give a metal moments that are too large, or that the real one lacks, and can choose the wrong order."], "caution": "The crystal's structure or ground state is in some doubt; see the notes after the results.", "values": {"filled_shells": {"Rh 4d": {"electrons_per_atom": 7.2, "centre_eV": -3.08, "lower_mark_eV": -6.8, "upper_mark_eV": -0.6}, "O 2p": {"electrons_per_atom": 4.9, "centre_eV": -4.55, "lower_mark_eV": -6.9, "upper_mark_eV": -1.4}}, "states_at_the_fermi_level_per_eV_per_atom": 0.18, "mean_states_per_eV_per_atom_in_ranges_from_the_fermi_level": {"−1.5 to 0 eV": 0.76, "−0.3 to 0 eV": 0.4, "0 to 0.3 eV": 0.31, "0 to 1.5 eV": 0.11}, "shares_at_the_fermi_level_percent": {"Rh 4d": 57, "O 2p": 40, "the rest": 3}, "states_at_the_fermi_level_per_eV_per_atom_of_its_element": {"Rh 4d": 0.35, "O 2p": 0.12}}, "structure": {"cell": {"a": 8.992, "b": 3.053, "c": 10.681}, "sites": [["Na", "4c", 0.2379, 0.25, 0.1563], ["Rh", "4c", 0.0563, 0.25, 0.383], ["Rh", "4c", 0.0869, 0.25, 0.8975], ["O", "4c", 0.0829, 0.25, 0.5704], ["O", "4c", 0.3028, 0.25, 0.8377], ["O", "4c", 0.3829, 0.25, 0.521], ["O", "4c", 0.4683, 0.25, 0.2882]], "relaxed_in": "r²SCAN", "starting_structure": "a measured one from the Crystallography Open Database"}, "ground_state": {"method": "r²SCAN", "program": "our DFT code", "energy_above_hull_meV_per_atom": 0, "magnetic_order": "ferromagnetic", "kind_of_order_is_decided_in_this_method": false}, "notes_on_the_results": {"notes": ["Within 1.5 eV of the Fermi level the density of states, per eV and atom and averaged over about 0.1 eV, is highest (1.11) at −1.45 eV. It stays above half of that from −1.83 to −0.23 eV, which reaches beyond those 1.5 eV. Unaveraged, it is under 0.002, as in a gap or a very light band, from about +0.66 to +0.96 eV.", "The remaining notes are on the crystal's structure and ground state.", "Learned potentials relaxed some other structures of this formula and put them higher, and DFT didn't calculate them, so one may still be lower.", "The magnetic order is undecided, since the lowest states are too close to rank with confidence."]}, "run_times": {"this_property": ["Our DFT code, r²SCAN single point with density of states (28 atoms, 192 k-points, 1,008-point k-mesh for the density of states, spin-polarised): 3.2 min on 16 vCPUs (AMD EPYC)."]}}